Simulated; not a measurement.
{"fragment": "CH2C(O)CHN(CH2)CH2O", "formula": "C5H7NO2", "face": "Cu(111)", "about": "Part of a network of reactions for the thermal atomic layer deposition of Cu on itself. The slab was cut from the crystal at rev-vdW-DF2's lattice (a = 3.608 Å), and is 6.2 Å thick, with its lowest 50% of atoms held. In rev-vdW-DF2's tests of this slab with Cl, CO and an adatom, a finer k-mesh than the energies' moved an energy of adsorption by up to 0.02 eV (1.4%), a wider cell (where the site was the same) by 0.03 eV (2.2%), and more held layers by 0.04 eV (3.0%), where the percentages are of those energies' mean size.", "method": "Plane-wave PAW DFT. rev-vdW-DF2 made the structures and vibrations, from starts that learned potentials proposed, and r²SCAN+rVV10, optB88-vdW and RPBE are single points on those structures. optB88-vdW is close kin to rev-vdW-DF2, so their agreement shows little, and RPBE has no dispersion, so it binds large fragments too weakly. A star marks what is adsorbed. Each fragment is alone in its cell on a clean face, where a film that grows is crowded and rough. Energies are electronic, with no zero-point energy unless they say so. The slab is Cu64, with its lowest 32 atoms held, in a cell of 0.90 nm² by 22.5 Å, with a dipole correction. Its k-mesh is 2×2 shifted for structures and 4×4 shifted for energies, which are extrapolated from a Gaussian smearing of 0.2 eV. Each energy had a search for lower electronic states. rev-vdW-DF2's also tested for a magnet, and the other methods have spin only where it found one. Free molecules and solids were relaxed in rev-vdW-DF2 too, in cells and meshes of their own, and each method has one cutoff for them and the slab. Atoms count as bonded within 1.22 times the sum of their covalent radii plus 0.1 Å, and hollows of different stacking aren't told apart. Wavenumbers are with the slab held still, so by the reduced mass the stretch of a bond to one of its atoms is too low, by up to about half where that atom is much the lighter.", "search": "The learned potential PET-MAD relaxed 112 starts, which were made by docking it at random sites. It then tried 96 changes to the lowest. Another learned potential relaxed 144 more starts. DFT relaxed 5 of the proposed structures.", "known_errors": ["Against 9 binding energies of H, O and small molecules on Ru, Rh and Ir, derived from measurements, the mean absolute error was 0.33 eV (29% of the mean size) in rev-vdW-DF2, 0.49 (43%) in r²SCAN+rVV10, 0.33 (29%) in optB88-vdW and 0.29 (25%) in RPBE. In rev-vdW-DF2, all of them were too strong. RPBE's error is mostly that of NH₃ and two alkanes, which it binds too weakly or not at all. In rev-vdW-DF2, 7 differences between them of over 0.2 eV (0.61 on average) were 25% off, and 100% had the right sign. So rev-vdW-DF2 missed our pass mark (0.2 eV and 25%, with differences under 50% off and 85% right in sign). Trends between faces are barely tested. No measured case had a halogen, a precursor or a large ligand, or was on Mo or a compound.", "A random 75 early fragments were searched again, about three times as hard and from another seed. In rev-vdW-DF2 that found a state over 0.1 eV lower (3% of a mean formation energy) in 6 of them, by at most 0.8 eV. The larger ones among them had had about 50 to 65 starts on PET-MAD, where later ones have 112."], "first_starts_that_became_something_else_on_PET-MAD": {"CH2NCHC(CH2)O* + HCHO*": 6, "cyclo[C(CH2)(O)CHN(CH2)CH2O]*": 1, "CH3C(O)CHN(CH2)CHO*": 1, "cyclo[C(O)CH2CH2N(CH2O)CH]*": 1, "others": 1}, "formation_energy_eV": {"reaction": "5 CH4(g) + 2 H2O(g) + NH3(g) → CH2C(O)CHN(CH2)CH2O* + 10 H2(g)", "rev-vdW-DF2": 7.18, "r²SCAN+rVV10": 7.47, "optB88-vdW": 6.98, "RPBE": 10.21, "range": "3.23 eV, 41% of their mean size (0.49 eV without RPBE)", "signs": "agree"}, "in_rev-vdW-DF2": {"bonded": "C to 1 Cu (×3); O to 1 Cu; O to 2 Cu", "bonds_to_the_slab_Å": {"C1–Cu(s)": [2.08], "O5–Cu(s)": [2.02], "C6–Cu(s)": [2.26], "C9–Cu(s)": [2.14], "O15–Cu(s)": [2.02, 2.06]}, "own_bonds_Å": {"C1–C4": 1.44, "C4–O5": 1.3, "C4–C6": 1.46, "C6–N8": 1.38, "N8–C9": 1.4, "N8–C12": 1.48, "C12–O15": 1.4}, "bader_charge_e": -1.12, "bader_charges_e": {"C1": -0.18, "C4": 0.73, "O5": -1.13, "C6": 0.29, "N8": -1.08, "C9": 0.21, "C12": 0.82, "O15": -1.08}, "work_function_eV": {"clean": 5.02, "with_it": 4.14}, "d_band_centre_of_the_bonded_atoms_when_clean_eV": -2.44, "largest_move_of_a_slab_atom_Å": 0.15, "wavenumbers_cm-1": "59 91 96 185 231 251 256 261 287 307 325 375 405 473 572 589 636 665 698 769 819 844 867 911 969 984 1048 1075 1165 1204 1229 1328 1353 1374 1384 1412 1425 1461 2913 2960 2998 3011 3065 3091 3096", "poses_and_their_eV_above_it_on_the_structures_mesh": [["C to 1 Cu (×3); O to 1 Cu; O to 2 Cu", 0.0], ["C to 1 Cu (×3); O to 1 Cu; O to 2 Cu", 0.03], ["C to 1 Cu (×3); O to 1 Cu; O to 2 Cu", 0.13], ["C to 1 Cu (×3); O to 2 Cu; O to 3 Cu", 0.13]], "structure_Å": "C1 0.00 0.00 2.19; H2 0.90 -0.48 2.59; H3 -0.14 1.04 2.50; C4 -1.22 -0.77 2.18; O5 -2.38 -0.20 2.08; C6 -1.09 -2.22 2.24; H7 -0.12 -2.61 2.54; N8 -2.12 -3.10 2.51; C9 -3.47 -2.85 2.20; H10 -3.77 -1.82 2.43; H11 -4.12 -3.63 2.61; C12 -1.70 -4.50 2.67; H13 -2.55 -5.05 3.11; H14 -0.84 -4.52 3.37; O15 -1.34 -5.08 1.44; Cu(s) 0.12 -0.13 0.12; Cu(s) -2.60 -0.13 0.07; Cu(s) -1.13 -2.35 -0.02; Cu(s) -3.83 -2.43 0.13; Cu(s) -2.59 -4.60 -0.08; Cu(s) 0.09 -4.55 0.06"}, "run_times": ["a search for a fragment's poses with the learned potential PET-MAD (79 atoms): 589 s on 16 vCPUs (Intel Xeon).", "relaxations with a learned potential, and not DFT (79 atoms): 22 s on one shared H100.", "rev-vdW-DF2 relaxation of a slab, 6 runs (64 to 79 atoms): 33 to 258 s each on 16 vCPUs (AMD EPYC, Intel Xeon).", "rev-vdW-DF2 single point on a slab, with a search for lower electronic states, 3 runs (64 to 79 atoms): 61 to 912 s each on 16 vCPUs (AMD EPYC, Intel Xeon).", "r²SCAN+rVV10 single point on a slab, with a search for lower electronic states, 2 runs (64 to 79 atoms): 156 to 213 s each on 16 vCPUs (AMD EPYC).", "optB88-vdW single point on a slab, with a search for lower electronic states, 2 runs (64 to 79 atoms): 51 to 115 s each on 16 vCPUs (AMD EPYC, Intel Xeon).", "RPBE single point on a slab, with a search for lower electronic states, 2 runs (64 to 79 atoms): 42 to 51 s each on 16 vCPUs (AMD EPYC).", "rev-vdW-DF2 force constants of an adsorbate by finite differences in the DFT code, 3 runs (79 atoms): 440 to 1,017 s each on 16 vCPUs (AMD EPYC, Intel Xeon)."]}